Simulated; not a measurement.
{"formula": "Tl2Mn3Br8", "space_group": "C2/m", "property": "band gap", "method": {"name": "HSE06, without phonons or spin–orbit coupling, but for the values that name the coupling", "program": "dft", "known_error": "In our tests on 44 magnetic insulators of 3d metals, HSE06 missed the measured gap, mostly an edge of absorption, by 0.7 eV on average, and was usually too wide."}, "notes": ["Whether the gap is direct is judged in the zone of the magnetic cell, which is twice as large as the crystal's primitive cell and folds its bands.", "Excitations within a partly filled d shell can absorb light far below this gap.", "That is with the moments along c, and is only an estimate, since a magnet's band edges may be other states in the two methods.", "The remaining notes are on the crystal's structure and ground state.", "r²SCAN+U+rVV10 can choose the wrong magnetic order, or give one to a crystal that really has none."], "values": {"band_gap_eV": 4.29, "gap_type": "indirect", "least_direct_gap_eV": 4.38, "band_gap_with_spin_orbit_eV": 4.05, "sizes_of_the_largest_moments_within_atomic_spheres_μB": {"Mn": 4.55}}, "structure": {"cell": {"a": 15.864, "b": 7.86, "c": 6.881, "beta": 106.99}, "sites": [["Tl", "4i", 0.2601, 0, 0.8335], ["Mn", "2a", 0, 0, 0], ["Mn", "4h", 0, 0.2603, 0.5], ["Br", "4i", 0.0993, 0, 0.3977], ["Br", "4i", 0.3916, 0, 0.5539], ["Br", "8j", 0.096, 0.2396, 0.8918]], "relaxed_in": "r²SCAN+U+rVV10 (U = 1.7 eV on Mn)", "starting_structure": "a calculated one from the Alexandria database"}, "ground_state": {"method": "r²SCAN+U+rVV10", "program": "dft", "energy_above_hull_meV_per_atom": 49, "band_gap_eV": 3.68, "band_gap_with_spin_orbit_eV": 3.44, "magnetic_order": "antiferromagnetic"}, "notes_on_the_results": {"notes": ["The gap with spin–orbit coupling is HSE06's, less the 0.24 eV that the coupling takes from the gap in r²SCAN+U+rVV10 on this structure."]}, "run_times": {"this_property": ["HSE06 single point with band energies (26 atoms, 8 k-points, bands at 7 k-points, spin-polarised): 63 s on 32 vCPUs (Intel Xeon)."]}}